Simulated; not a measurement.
{"formula": "FeTa2Se5", "space_group": "Cmcm", "property": "Bader charges", "method": {"name": "r²SCAN+rVV10, with Bader's analysis of the density", "program": "our DFT code", "known_error": "In our tests on over 100 crystals, our DFT code's and VASP's mean charges of an element differed by 0.01 e in the median, and by about 0.3 e at most, in perchlorates, where our DFT code's match a calculation with all the electrons."}, "notes": ["Sites are numbered by element in the order of the structure's list, and are given only where an element's atoms differ by 0.05 e or more.", "A range is over the atoms of one site, which the magnetic order or its distortion makes unlike.", "A Bader charge is not an oxidation state: in a salt it's usually smaller, and in an alloy it also counts how the atoms share the space.", "Our own script averages the atoms' charges, and gives any maximum of the density on a bond between two like atoms of a non-metal or metalloid to those atoms.", "Electrons between the atoms, as in an electride, count as an atom's unless the density has a maximum there.", "The values leave out spin–orbit coupling.", "The remaining notes are on the crystal's structure and ground state.", "r²SCAN+rVV10 can give a metal moments that are too large, or that the real one lacks, and can choose the wrong order."], "caution": "The crystal's structure or ground state is in some doubt; see the notes after the results.", "structure": {"cell": {"a": 3.464, "b": 13.12, "c": 15.652}, "sites": [["Fe", "4c", 0, 0.1971, 0.25], ["Ta", "8f", 0, 0.2789, 0.6078], ["Se", "4c", 0, 0.8245, 0.25], ["Se", "8f", 0, 0.0798, 0.1361], ["Se", "8f", 0, 0.3536, 0.0497]], "relaxed_in": "r²SCAN+rVV10", "starting_structure": "a calculated one from the Open Quantum Materials Database"}, "values": {"mean_charges_e": {"Fe": 0.43, "Ta": 1.72, "Se": -0.78}, "charges_of_unlike_sites_e": {"Ta": {"from": 1.69, "to": 1.76}, "Se1": {"from": -0.79, "to": -0.74}, "Se2": -0.72, "Se3": -0.84}, "mean_basin_volumes_Å3": {"Fe": 12.0, "Ta": 13.3, "Se": 27.8}}, "ground_state": {"method": "r²SCAN+rVV10", "program": "our DFT code", "energy_above_hull_meV_per_atom": 19, "magnetic_order": "antiferromagnetic"}, "notes_on_the_results": {"notes": ["The remaining notes are on the crystal's structure and ground state.", "In its magnetic order, a distortion shifts atoms by up to 0.06 Å, which is averaged out in the structure that is given.", "The ground state's bands, in r²SCAN+rVV10, touch or overlap only slightly, and that functional can close a real gap."]}, "run_times": {"this_property": ["Our DFT code, r²SCAN+rVV10 single point with Bader charges (64 atoms, 96 k-points, spin-polarised): 56 min on 32 vCPUs (AMD EPYC)."]}}